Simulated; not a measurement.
{"formula": "BiCuO2", "space_group": "P2_1/m", "property": "refractive index and optical absorption", "method": {"name": "r²SCAN+rVV10 by independent particles, moved to HSE06's gap, without excitons, local fields, phonons or spin–orbit coupling", "program": "dft", "known_error": "In our tests on 54 crystals with direct gaps over 1.2 eV, it missed the refractive index measured below the gap by 3% on average, while Abbe numbers were about a quarter too high, and absorption near the edge was often only half the measured."}, "notes": ["Local fields would lower the index and the absorption most for light polarised perpendicular to its layers. In our tests on four layered semiconductors, that index less the one within the layers was 0.2 to 0.6 too high, so a large birefringence may be half the real one, and a small one many times too small or of the wrong sign. If p, d or f levels of Bi form a band edge, spin–orbit coupling mixes them, which can brighten a weak or forbidden transition, though not one that parity forbids, and can shrink the spread between polarisations.", "The onsets share the error of HSE06's gap. In our tests on 80 compounds of Cu or Ag, HSE06 missed the measured gap by 0.35 eV on average, and was usually too narrow.", "Coordinates of k are in the reciprocal axes of the conventional cell.", "The remaining notes are on the crystal's structure and ground state.", "r²SCAN binds monovalent Cu in oxides too weakly against divalent Cu and the metal, by about 0.1 eV for each Cu atom in our test against measurement. So it makes Cu₂O unstable against CuO and Cu, though the real one is stable.", "r²SCAN+rVV10 puts Cu's and Ag's filled d levels too high, so such a compound's gap is typically 0.8 to 1.5 eV too narrow, and can close."], "caution": "Some of these results are doubtful; see the notes after them.", "values": {"refractive_index_at_long_wavelengths": 2.48, "electronic_permittivity": 6.17, "refractive_index_at_589_nm": 2.75, "refractive_index_at_589_nm_by_polarisation": {"at 17° from a": 2.51, "along b": 2.8, "at 11° from c": 2.92}, "birefringence_at_long_wavelengths": 0.194, "birefringence_at_589_nm": 0.418, "abbe_number": null, "onset_of_direct_absorption_at_1_per_μm_eV": 2.24, "onset_above_band_gap_eV": 0.41, "onset_of_direct_absorption_at_10_per_μm_eV": 2.92, "direct_absorption_at_589_nm_per_μm": 0, "efficiency_of_an_ideal_solar_cell_0.5_μm_thick_by_direct_absorption_percent": 13.6}, "structure": {"cell": {"a": 6.019, "b": 3.559, "c": 6.624, "beta": 117.71}, "sites": [["Bi", "2e", 0.0864, 0.25, 0.2723], ["Cu", "2e", 0.4667, 0.25, 0.8393], ["O", "2e", 0.1248, 0.25, 0.6964], ["O", "2e", 0.7994, 0.25, 0.9205]], "relaxed_in": "r²SCAN+rVV10", "starting_structure": "a calculated one from the Materials Project"}, "ground_state": {"method": "r²SCAN+rVV10", "program": "dft", "energy_above_hull_meV_per_atom": 63, "magnetic_order": "none"}, "notes_on_the_results": {"notes": ["Every transition is moved up by 0.87 eV, which makes the least direct gap 2.22 eV, as in HSE06. The band gap in HSE06 is 1.83 eV, and without phonons nothing is absorbed between the two.", "The transition across r²SCAN+rVV10's least direct gap, at the zone-boundary point k = (0.5, 0, 0), is weak: its Kane energy 2|p|²/m is 0.90 eV, as a mean over polarisations. The first transition at that point whose mean Kane energy is 1 eV or more lies 2.82 eV higher.", "Some polarisation reaches 1 per μm at 2.22 eV, and at 2.65 eV all of them do, a spread of 0.43 eV. The first polarisation lies along c and the last nearly perpendicular to the bc plane, 82° apart.", "Up to 9 eV, the mean ε₂, smoothed, has peaks of 5.6 at 4.1 eV, 6.5 at 5.3 eV and 6.0 at 7.2 eV.", "The mean index rises by 0.2237 from 656 to 486 nm, for an Abbe number of 7.8, which doesn't count, since the crystal absorbs at or near those wavelengths.", "Sunlight (AM1.5G) offers 18.8 mA/cm² above the band gap of 1.83 eV, of which a film 500 nm thick on a mirror, with no reflection at its front, absorbs 9.7 by direct transitions. With only the radiative loss of a perfect absorber with that gap, a film's efficiency would be 13.6%. With so indirect a gap a real film also absorbs with a phonon's help, as silicon does, and could be far more efficient.", "Spin–orbit coupling, which is left out, narrows the least direct gap by 0.08 eV, and may move the onsets by as much.", "The remaining notes are on the crystal's structure and ground state.", "Learned potentials relaxed some other structures of this formula and put them higher, and DFT didn't calculate them, so one may still be lower."]}, "run_times": {"this_property": ["HSE06 single point with band energies (8 atoms, 128 k-points, bands at 2 k-points): 21 s on 16 vCPUs (AMD EPYC).", "r²SCAN+rVV10 single point with independent-particle optics, 2 runs (8 atoms, 144 k-points): 18 s (1 k-point for the optics, 12 empty bands) and 2.3 min (27 empty bands) on 4 vCPUs (AMD EPYC).", "Together these used 16 vCPU-minutes."]}}